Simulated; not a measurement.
{"formula": "Li(H2SeO3)(HSeO3)", "space_group": "Pc", "property": "relaxed structure and ground state", "method": {"name": "vdW-DF3-opt2", "program": "VASP 6.6.1", "in_general": "The crystal is relaxed with density functional theory in VASP, a plane-wave PAW code, using vdW-DF3-opt2, a nonlocal van der Waals functional, with spin. DFT starts from a learned potential's guess (PET-MAD or PET-OMat) where that lies near the starting structure, and from the starting structure too where the guess goes far. A few collinear magnetic orders are tried wherever a moment survives, and the relaxation keeps the starting symmetry unless such an order lowers it. All this is at 0 K, for perfectly ordered crystals, without zero-point energy, spin–orbit coupling or a Hubbard U. VASP gives the energies, forces and stresses, and our own optimiser moves the atoms and the cell, with the stress corrected for the finite cutoff."}, "values": {"volume_Å3_per_atom": 10.6, "density_g_per_cm3": 3.44, "formation_energy_eV_per_atom": -1.14, "band_gap_eV": 4.21, "least_direct_gap_eV": 4.26, "magnetic_order": "none"}, "structure": {"cell": {"a": 5.432, "b": 7.846, "c": 7.058, "beta": 122.21}, "sites": [["Li", "2a", 0, 0.2434, 0], ["H", "2a", 0.0154, 0.3924, 0.6096], ["H", "2a", 0.5082, 0.2302, 0.5536], ["H", "2a", 0.9085, 0.1446, 0.3333], ["Se", "2a", 0.3411, 0.0995, 0.7781], ["Se", "2a", 0.6123, 0.3959, 0.2238], ["O", "2a", 0.0803, 0.0236, 0.521], ["O", "2a", 0.1851, 0.2789, 0.8089], ["O", "2a", 0.41, 0.2921, 0.3018], ["O", "2a", 0.5934, 0.2023, 0.7176], ["O", "2a", 0.8053, 0.2242, 0.1917], ["O", "2a", 0.9035, 0.4829, 0.4815]], "relaxed_in": "vdW-DF3-opt2", "starting_structure": "a measured one, of the deuterated compound, from the Crystallography Open Database", "before_relaxation": {"space_group": "Pc", "cell": {"a": 5.447, "b": 7.903, "c": 7.148, "beta": 122.41}, "sites": [["Li", "2a", 0, 0.2433, 0], ["H", "2a", 0.0133, 0.3876, 0.6077], ["H", "2a", 0.4988, 0.2275, 0.5542], ["H", "2a", 0.9005, 0.1484, 0.3247], ["Se", "2a", 0.3295, 0.1008, 0.7674], ["Se", "2a", 0.6189, 0.3946, 0.2291], ["O", "2a", 0.0779, 0.0248, 0.519], ["O", "2a", 0.1717, 0.2737, 0.7975], ["O", "2a", 0.4168, 0.2912, 0.299], ["O", "2a", 0.5755, 0.2012, 0.7121], ["O", "2a", 0.8042, 0.2299, 0.1921], ["O", "2a", 0.9005, 0.4781, 0.4757]]}}, "measured": ["Measured at an unlisted temperature: a = 5.447 Å, b = 7.903 Å, c = 7.148 Å and β = 122.41° (Liminga and Tellgren, Acta Crystallographica B 38, 1551, 1982; COD 2107041). That crystal had deuterium in place of hydrogen. The relaxed volume is 2.0% smaller. In the measured cell, the relaxed fractional coordinates put every atom within 0.07 Å of its measured place. One Se atom's 3 nearest O in the measured crystal lie at a mean of 1.71 Å, and in the relaxed one the same atoms lie at a mean of 1.75 Å. Either the calculation or the measurement may be at fault, since published coordinates are often much less sure than the cell."], "notes_on_the_results": {"notes": ["Relaxed Li(H₂SeO₃)(HSeO₃): space group Pc, 24 atoms in the primitive cell, 10.60 Å³ per atom, 3.44 g/cm³", "Neighbours: Li has 6 O at 2.06 to 2.20 Å [LiO₆ octahedron, angles 86 to 92°]. H1 and H3 have 1 O at 1.05 Å, and face 1 O at 1.49 to 1.50 Å (O–H···O 172 to 174°). H2 has 1 O at 1.02 Å, and faces 1 O at 1.63 Å (O–H···O 172°). Se1 and Se2 have 3 O at 1.68 to 1.83 Å [SeO₃ trigonal pyramid]. O1, O2 and O3 have 1 H at 1.49 to 1.63 Å on another atom, 1 Se at 1.68 to 1.72 Å and 1 Li at 2.09 to 2.14 Å. O4, O5 and O6 have 1 H at 1.02 to 1.05 Å, 1 Se at 1.79 to 1.83 Å and 1 Li at 2.06 to 2.20 Å.", "Formation energy: −1.140 eV per atom, from bcc Li (space group Im-3m), H₂ molecules, trigonal Se (space group P3_121) and O₂ molecules.", "Magnetism: no moments survive from a start with parallel spins.", "Band gap (vdW-DF3-opt2): 4.21 eV, indirect, from the zone-boundary point k = (0.5, 0, 0) to the zone-boundary point k = (0.5, 0.5, 0). The least direct gap is 4.26 eV, at the zone-boundary point k = (0.5, 0, 0). Here k is in the reciprocal axes of the conventional cell."]}, "run_times": {"this_calculation": ["The learned potential PET-MAD, first guess at the structure, which DFT may not use (24 atoms): 11 s on 4 vCPUs (Intel Xeon).", "VASP, vdW-DF3-opt2 single point, 2 runs (24 atoms): 53 s (20 k-points, spin-polarised, light settings) and 98 s (80 k-points) on 32 vCPUs (AMD EPYC).", "The learned potential PET-OMat, finite-difference Hessian to precondition DFT's relaxation (24 atoms): 13 s on 4 vCPUs (Intel Xeon).", "VASP, vdW-DF3-opt2 relaxation (24 atoms, 20 k-points, 5 steps): 2.9 min on 32 vCPUs (AMD EPYC).", "VASP, vdW-DF3-opt2 single point with band energies (24 atoms, 40 k-points, bands at 179 k-points): 4.1 min on 32 vCPUs (AMD EPYC).", "Together these used 5.1 vCPU-hours."]}}